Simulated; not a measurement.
{"case": "S in place of C at the interface of Mo(110) on 4H-SiC(0001)", "method": "The results below are calculated by density functional theory, and not measured. Each follows the name of its functional. The learned potential PET-MAD relaxed 99 starting structures. From its lowest and displacements of the best, r²SCAN in our DFT code (PAW, 500 eV, Gaussian smearing of 0.1 eV) relaxed 17 to 0.02 eV/Å on a shifted 3×2 k-mesh, and gave the listed sites' values on 6×4. The slab has a dipole correction. Its two ends are held, at the distance that PET-MAD's relaxation or else the clean cell gave, unless r²SCAN's stress across it was over 0.3 GPa and so reset that. HSE06, also in our DFT code, ran on the whole cell at r²SCAN's structures. Its value is its difference from r²SCAN on 3×2, added to r²SCAN's. Taking that on 2×2 instead moves the energies and shifts that are given by up to 0.01 eV. For 4 of HSE06's sites our DFT code warned that a state with a gap or unpaired electrons might lie lower, which wasn't pursued. Band edges are the bulk crystal's in the same functional, placed in the cell by the potential at its atoms. For the lower density, only each region's lowest site, and any undistorted rival of a distorted one, were relaxed again by r²SCAN in a wider cell, with spin where they had it and values on 2×3. The meshes leave a change of under about 0.03 eV between the densities unresolved. A site has spin only where a moment is given. Nothing has spin–orbit coupling.", "check_against_measurements": "Too few measurements were found to check this method on compounds: r²SCAN missed 5 measured shifts of the barrier, all but one by hydrogen at an unknown density, by 0.06 eV (root mean square), against 0.14 eV for guessing no change. At contacts on Si and Ge the same method failed its checks of both segregation energies and shifts. No measurement tested a segregation or partition energy at a contact on a compound, which site is lowest, the barriers themselves, or any value in HSE06 or at the lower density.", "numerical_checks": "In 24 cases at contacts, r²SCAN single points in VASP came within 0.08 eV of our DFT code's for one segregation energy each and any shift, and a finer k-mesh moved those by up to 0.04 eV. A longer search found no lower site for that energy but for a form of Se in Si that only a dense sheet can take. A slab thinner by a fifth moved four dopants' energies at one contact by up to 0.07 eV from the semiconductor's interior and 0.13 eV from the metal's.", "limits": "This is one ordered interface at 0 K, with one dopant atom in each cell. It has no steps, dislocations, vacancies, clusters or second phases, which can dominate a real sample, and nothing tests whether so much of the dopant would dissolve.", "interface": "Calculated figures here are r²SCAN's, unless another method is named. Mo (bcc, space group Im-3m, with a = 3.15 Å before straining) is laid with its (110) face on 4H-SiC(0001), and its [−1 1 1] direction along the semiconductor's [0 1 −1 0]. The semiconductor has r²SCAN's own lattice, and the contact is strained to fit it, by −2.3% along that direction and −0.3% across it. That leaves it under a mean compression of 4.3 GPa, which a relaxed film lacks. That stress raises a dopant's energy inside the contact by about 0.13 eV for each 5 Å³ that it adds, and does the opposite for one that shrinks the crystal. This orientation was picked because it fits a small cell, and needn't be the one in which a real film grows. The 4H-SiC ends in a plane of 10 Si. The next plane has 12 Mo, and the one over it 12 Mo. The bonds from the semiconductor to the contact, up to 1.2 times the sum of the covalent radii, are 22 Si–Mo of 2.55 to 3.16 Å and 2 C–Mo of 2.66 Å. The slab has 23 Å of the semiconductor under 14 Å of the contact. The contact's far face is held on the strained crystal's sites, and is bare. Hydrogen closes every bond of the semiconductor's far face. A thick or doped crystal would screen the semiconductor's polarisation, but this slab doesn't, so an electron's energy falls by 0.025 eV for each Å of depth. The learned potential PET-MAD searched over where the contact begins and how the two lie, with single atoms of Mo added or removed, and r²SCAN relaxed 4 of its lowest structures. The lowest of those was taken. Short anneals with that potential then found no lower arrangement of the same atoms. The search may have missed a lower structure, and kept only abrupt ones, so any mixing or further reaction of the two crystals is left out. The structure wasn't compared with a measured one.", "definitions": "The segregation energy is that of the cell with S on the lowest site found at the interface, less that with it on the lowest found in one side's interior, both in place of C. It is negative where the dopant prefers the interface, which reaches from about 4.6 Å under the boundary to 4.6 Å over it. The boundary is the height at which 4H-SiC, below, meets Mo. The energies in sites count from that lowest site at the interface. Every cell is neutral and has one dopant, so in an interior too the dopants form a sheet. Its carriers can pass to the other side, 1 to 2 nm away, so that reference isn't a bulk crystal's at a set Fermi level. The shift is the doped cell's barrier for electrons less the clean cell's, from the electrostatic potential at the deep atoms of each side, so that it includes any band bending in the first 1 to 2 nm. The barrier for holes changes by as much the other way. A barrier lies between the Fermi level and a band edge of bulk 4H-SiC, and is negative where the Fermi level is in that band. It wasn't tried in place of Si or Mo or as an interstitial, where it may lie lower.", "warnings": ["Inside 4H-SiC the dopant trades some charge with Mo, which lowers that reference by an amount that depends on its depth and density.", "Some of these results are doubtful; see the notes after them."], "dopant_density_in_1e14_per_cm2": 1.22, "segregation_energy_eV": {"from the interior of 4H-SiC": {"r2SCAN": -3.93, "HSE06": -4.09}}, "electron_barrier_shift_eV": {"r2SCAN": -0.2, "HSE06": -0.25}, "lowest_site_at_the_interface": {"relaxed_in": "r2SCAN", "place": "the second atomic layer of 4H-SiC", "sort": "in place of C", "height_over_the_boundary_A": -1.8, "neighbours": "4 Si at 2.18 to 2.30 Å", "replaces_atom": 153}, "barriers_eV": {"r2SCAN": {"clean": {"for electrons": 1.65, "for holes": 0.95}, "doped": {"for electrons": 1.45, "for holes": 1.15}}, "HSE06": {"clean": {"for electrons": 1.95, "for holes": 1.19}, "doped": {"for electrons": 1.7, "for holes": 1.44}}}, "at_a_lower_density_in_r2SCAN": {"dopant_density_in_1e14_per_cm2": 0.61, "segregation_energy_eV": {"from the interior of 4H-SiC": -3.5}, "electron_barrier_shift_eV": -0.1, "neighbours_at_the_interface": "4 Si at 2.18 to 2.30 Å"}, "sites": [{"relaxed_in": "r2SCAN", "place": "the interior of 4H-SiC", "sort": "in place of C", "height_over_the_boundary_A": -11.9, "neighbours": "4 Si at 2.19 to 2.21 Å", "replaces_atom": 93, "counts_as_the_interface": false, "energy_eV": {"r2SCAN": 3.93, "HSE06": 4.09}, "raises_the_upper_ends_levels_against_the_lowers_by_eV": {"r2SCAN": 1.31}}, {"relaxed_in": "r2SCAN", "place": "the sixth atomic layer of 4H-SiC", "sort": "in place of C", "height_over_the_boundary_A": -6.9, "neighbours": "4 Si at 2.18 to 2.21 Å", "replaces_atom": 157, "counts_as_the_interface": false, "energy_eV": {"r2SCAN": 2.98}, "raises_the_upper_ends_levels_against_the_lowers_by_eV": {"r2SCAN": 1.28}}, {"relaxed_in": "r2SCAN", "place": "the fourth atomic layer of 4H-SiC", "sort": "in place of C", "height_over_the_boundary_A": -4.3, "neighbours": "4 Si at 2.18 to 2.21 Å", "replaces_atom": 167, "counts_as_the_interface": true, "energy_eV": {"r2SCAN": 1.86, "HSE06": 1.83}, "electron_barrier_shift_eV": {"r2SCAN": -1.11, "HSE06": -1.24}}, {"relaxed_in": "r2SCAN", "place": "the second atomic layer of 4H-SiC", "sort": "in place of C", "height_over_the_boundary_A": -1.8, "neighbours": "4 Si at 2.16 to 2.30 Å", "replaces_atom": 161, "counts_as_the_interface": true, "energy_eV": {"r2SCAN": 0.11}, "electron_barrier_shift_eV": {"r2SCAN": -0.23}}, {"relaxed_in": "r2SCAN", "place": "the second atomic layer of 4H-SiC", "sort": "in place of C", "height_over_the_boundary_A": -1.8, "neighbours": "4 Si at 2.18 to 2.28 Å", "replaces_atom": 137, "counts_as_the_interface": true, "energy_eV": {"r2SCAN": 0.05, "HSE06": 0.08}, "electron_barrier_shift_eV": {"r2SCAN": -0.22, "HSE06": -0.28}}, {"relaxed_in": "r2SCAN", "place": "the second atomic layer of 4H-SiC", "sort": "in place of C", "height_over_the_boundary_A": -1.8, "neighbours": "4 Si at 2.18 to 2.30 Å", "replaces_atom": 153, "counts_as_the_interface": true, "energy_eV": {"r2SCAN": 0.0, "HSE06": 0.0}, "electron_barrier_shift_eV": {"r2SCAN": -0.2, "HSE06": -0.25}}, {"relaxed_in": "r2SCAN", "place": "the second atomic layer of 4H-SiC", "sort": "in place of C", "height_over_the_boundary_A": -1.7, "neighbours": "4 Si at 2.24 to 2.28 Å and 1 Mo at 2.96 Å", "replaces_atom": 145, "counts_as_the_interface": true, "energy_eV": {"r2SCAN": 0.23}, "electron_barrier_shift_eV": {"r2SCAN": -0.2}}], "change_in_an_electrons_potential_energy": {"about": "In r²SCAN, with the dopant on that lowest site: the median over the other atoms in slices of 4 Å, against the deep atoms of 4H-SiC.", "height_over_the_boundary_A": [-25, -22, -18, -14, -10, -6, -2, 2, 7, 10, 14], "eV": [0.0, 0.0, 0.0, 0.0, 0.0, 0.0, 0.09, 0.19, 0.2, 0.2, 0.2]}, "structures": {"about": "Cartesian positions in Å, both relaxed in r²SCAN. The doped one has the lowest site at the interface, and began from PET-MAD's relaxed structure. Atoms count from 1.", "cell": [[-1.5388, 7.9959, 0.0], [-9.2329, -5.3306, 0.0], [0.0, 0.0, 53.2807]], "boundary_z": 32.09, "held_atoms": [1, 2, 9, 10, 17, 18, 25, 26, 33, 34, 41, 42, 49, 50, 57, 58, 65, 66, 73, 74, 81, 82, 83, 84, 85, 86, 87, 88, 89, 90, 249, 250, 253, 254, 257, 258, 261, 262, 265, 266, 269, 270, 273, 274, 277, 278, 281, 282, 285, 286, 289, 290, 293, 294], "clean": ["C -7.697 -2.661 7.580", "Si -9.236 -3.549 8.171", "C -9.239 -3.551 10.056", "Si -1.546 0.891 10.691", "C -1.549 0.890 12.583", "Si -9.243 -3.553 13.210", "C -9.246 -3.554 15.096", "Si -7.708 -2.666 15.730", "C -9.236 0.004 7.580", "Si -1.542 4.447 8.171", "C -1.545 4.445 10.056", "Si -3.084 3.556 10.691", "C -3.088 3.555 12.583", "Si -1.549 4.443 13.210", "C -1.552 4.442 15.096", "Si -9.247 0.000 15.730", "C -4.619 -2.661 7.580", "Si -6.158 -3.549 8.171", "C -6.161 -3.551 10.056", "Si -7.701 -4.439 10.691", "C -7.704 -4.441 12.583", "Si -6.166 -3.553 13.210", "C -6.169 -3.554 15.096", "Si -4.630 -2.666 15.730", "C -6.158 0.004 7.580", "Si -7.697 -0.884 8.171", "C -7.700 -0.885 10.056", "Si -9.240 -1.774 10.691", "C -9.243 -1.775 12.583", "Si -7.704 -0.887 13.210", "C -7.707 -0.889 15.096", "Si -6.169 0.000 15.730", "C -7.697 2.670 7.580", "Si -9.236 1.781 8.171", "C -9.239 1.780 10.056", "Si -1.546 6.222 10.691", "C -1.549 6.220 12.583", "Si -9.243 1.778 13.210", "C -9.246 1.777 15.096", "Si -7.708 2.665 15.730", "C -3.081 0.004 7.580", "Si -4.619 -0.884 8.171", "C -4.623 -0.885 10.056", "Si -6.162 -1.774 10.691", "C -6.165 -1.775 12.583", "Si -4.627 -0.887 13.210", "C -4.630 -0.889 15.096", "Si -3.092 0.000 15.730", "C -4.619 2.670 7.580", "Si -6.158 1.781 8.171", "C -6.161 1.780 10.056", "Si -7.701 0.891 10.691", "C -7.704 0.890 12.583", "Si -6.166 1.778 13.210", "C -6.169 1.777 15.096", "Si -4.630 2.665 15.730", "C -0.003 0.004 7.580", "Si -1.542 -0.884 8.171", "C -1.545 -0.885 10.056", "Si -3.084 -1.774 10.691", "C -3.087 -1.775 12.583", "Si -1.549 -0.887 13.210", "C -1.552 -0.889 15.096", "Si -0.014 0.000 15.730", "C -1.542 2.670 7.580", "Si -3.081 1.781 8.171", "C -3.084 1.780 10.056", "Si -4.623 0.891 10.691", "C -4.626 0.890 12.583", "Si -3.088 1.778 13.210", "C -3.091 1.777 15.096", "Si -1.553 2.665 15.730", "C -3.081 5.335 7.580", "Si -4.619 4.447 8.171", "C -4.623 4.445 10.056", "Si -6.162 3.556 10.691", "C -6.165 3.555 12.583", "Si -4.627 4.443 13.210", "C -4.630 4.442 15.096", "Si -3.092 5.330 15.730", "H -7.697 -2.661 6.480", "H -9.236 0.004 6.480", "H -4.619 -2.661 6.481", "H -6.158 0.004 6.480", "H -7.697 2.670 6.480", "H -3.080 0.004 6.480", "H -4.619 2.670 6.480", "H -0.003 0.004 6.480", "H -1.542 2.670 6.480", "H -3.080 5.335 6.480", "C -7.711 -2.667 17.622", "Si -9.251 -3.556 18.250", "C -9.254 -3.557 20.135", "Si -1.561 0.885 20.770", "C -9.250 -0.002 17.622", "Si -1.556 4.440 18.249", "C -1.559 4.439 20.135", "Si -3.099 3.550 20.769", "C -4.634 -2.667 17.622", "Si -6.173 -3.556 18.250", "C -6.176 -3.557 20.135", "Si -7.716 -4.446 20.770", "C -6.172 -0.002 17.622", "Si -7.712 -0.890 18.249", "C -7.715 -0.892 20.135", "Si -9.254 -1.780 20.770", "C -7.711 2.664 17.622", "Si -9.250 1.775 18.249", "C -9.253 1.774 20.134", "Si -1.559 6.216 20.769", "C -3.095 -0.002 17.622", "Si -4.634 -0.890 18.250", "C -4.637 -0.892 20.135", "Si -6.177 -1.781 20.770", "C -4.633 2.664 17.622", "Si -6.173 1.775 18.249", "C -6.176 1.774 20.135", "Si -7.715 0.885 20.769", "C -0.017 -0.002 17.622", "Si -1.556 -0.890 18.250", "C -1.560 -0.892 20.135", "Si -3.099 -1.781 20.770", "C -1.556 2.664 17.622", "Si -3.095 1.775 18.249", "C -3.098 1.774 20.135", "Si -4.638 0.885 20.770", "C -3.095 5.329 17.622", "Si -4.634 4.440 18.249", "C -4.637 4.439 20.134", "Si -6.176 3.550 20.769", "C -1.564 0.883 22.662", "Si -9.259 -3.559 23.288", "C -9.263 -3.559 25.172", "Si -7.720 -2.673 25.801", "C -7.721 -2.675 27.681", "Si -9.258 -3.560 28.313", "C -9.263 -3.564 30.181", "Si -1.560 0.883 30.873", "C -3.102 3.549 22.661", "Si -1.564 4.438 23.287", "C -1.567 4.437 25.172", "Si -9.267 -0.008 25.813", "C -9.273 -0.010 27.709", "Si -1.568 4.435 28.364", "C -1.568 4.438 30.320", "Si -3.141 3.512 30.870", "C -7.719 -4.448 22.661", "Si -7.719 4.435 23.288", "C -7.721 4.431 25.172", "Si -4.647 -2.672 25.806", "C -4.652 -2.674 27.693", "Si -6.192 -3.564 28.325", "C -6.198 -3.562 30.205", "Si -7.749 -4.442 30.877", "C -9.257 -1.781 22.662", "Si -7.719 -0.892 23.290", "C -7.722 -0.892 25.177", "Si -6.182 0.001 25.811", "C -6.183 0.004 27.707", "Si -7.721 -0.900 28.309", "C -7.716 -0.901 30.167", "Si -9.213 -1.796 30.863", "C -1.562 6.214 22.660", "Si -9.257 1.772 23.290", "C -9.260 1.770 25.178", "Si -7.719 2.654 25.816", "C -7.722 2.649 27.718", "Si -9.276 1.768 28.329", "C -9.276 1.772 30.210", "Si -1.589 6.253 30.908", "C -6.181 -1.783 22.662", "Si -4.643 -0.894 23.288", "C -4.647 -0.894 25.172", "Si -3.104 -0.008 25.801", "C -3.105 -0.010 27.681", "Si -4.642 -0.894 28.313", "C -4.647 -0.899 30.181", "Si -6.177 -1.783 30.873", "C -7.718 0.884 22.661", "Si -6.180 1.773 23.287", "C -6.184 1.772 25.172", "Si -4.651 2.657 25.813", "C -4.656 2.655 27.709", "Si -6.185 1.770 28.364", "C -6.185 1.772 30.320", "Si -7.757 0.847 30.870", "C -3.103 -1.782 22.661", "Si -3.102 7.100 23.288", "C -3.105 7.096 25.172", "Si -0.030 -0.007 25.806", "C -0.036 -0.009 27.693", "Si -1.575 -0.899 28.325", "C -1.582 -0.897 30.205", "Si -3.133 -1.777 30.877", "C -4.641 0.884 22.662", "Si -3.103 1.773 23.290", "C -3.106 1.774 25.177", "Si -1.566 2.666 25.811", "C -1.567 2.669 27.707", "Si -3.105 1.765 28.309", "C -3.099 1.764 30.167", "Si -4.596 0.870 30.863", "C -6.178 3.549 22.660", "Si -4.640 4.437 23.290", "C -4.643 4.435 25.178", "Si -3.103 5.319 25.816", "C -3.106 5.314 27.718", "Si -4.659 4.434 28.329", "C -4.659 4.437 30.210", "Si -6.206 3.588 30.908", "Mo -1.473 4.428 33.018", "Mo -1.602 2.906 35.530", "Mo -1.743 1.329 37.760", "Mo -3.778 3.109 33.326", "Mo -3.942 1.534 35.500", "Mo -4.042 -0.011 37.757", "Mo -1.742 1.329 33.383", "Mo -1.859 -0.240 35.517", "Mo -3.527 6.211 37.760", "Mo -10.429 2.262 33.282", "Mo -1.353 5.985 35.481", "Mo -1.485 4.436 37.748", "Mo -6.089 1.762 33.018", "Mo -6.219 0.240 35.530", "Mo -6.360 -1.336 37.760", "Mo -4.055 0.002 33.299", "Mo -4.163 -1.574 35.537", "Mo -5.831 4.874 37.748", "Mo -3.521 6.271 33.286", "Mo -3.633 4.669 35.456", "Mo -3.793 3.099 37.756", "Mo -8.395 0.443 33.326", "Mo -8.558 -1.131 35.500", "Mo -8.658 -2.676 37.757", "Mo -6.358 -1.336 33.383", "Mo -6.475 -2.906 35.517", "Mo -8.143 3.546 37.760", "Mo -5.970 3.320 35.481", "Mo -6.101 1.771 37.748", "Mo -8.672 -2.663 33.299", "Mo -8.780 -4.239 35.537", "Mo -10.447 2.209 37.748", "Mo -8.138 3.605 33.286", "Mo -8.249 2.004 35.456", "Mo -8.410 0.434 37.756", "Mo -5.813 4.927 33.282", "Mo -1.866 -0.235 40.011", "Mo -3.538 6.211 42.269", "Mo -3.669 4.653 44.526", "Mo -3.797 3.098 46.781", "Mo -4.178 -1.560 40.018", "Mo -5.845 4.876 42.271", "Mo -5.977 3.320 44.526", "Mo -6.105 1.765 46.781", "Mo -3.663 4.655 40.007", "Mo -3.794 3.100 42.270", "Mo -3.925 1.543 44.526", "Mo -4.054 -0.012 46.781", "Mo -1.611 2.878 40.013", "Mo -1.744 1.324 42.272", "Mo -1.874 -0.234 44.526", "Mo -3.541 6.207 46.781", "Mo -6.482 -2.900 40.011", "Mo -8.154 3.546 42.269", "Mo -8.285 1.987 44.526", "Mo -8.414 0.432 46.781", "Mo -5.971 3.323 40.016", "Mo -6.103 1.769 42.268", "Mo -6.234 0.210 44.526", "Mo -6.362 -1.344 46.781", "Mo -3.922 1.549 40.010", "Mo -4.051 -0.012 42.269", "Mo -4.182 -1.566 44.526", "Mo -5.849 4.875 46.781", "Mo -8.795 -4.226 40.018", "Mo -10.461 2.210 42.271", "Mo -1.361 5.985 44.526", "Mo -1.489 4.431 46.781", "Mo -8.280 1.990 40.007", "Mo -8.410 0.434 42.270", "Mo -8.542 -1.122 44.526", "Mo -8.670 -2.677 46.781", "Mo -6.227 0.213 40.013", "Mo -6.360 -1.341 42.272", "Mo -6.490 -2.899 44.526", "Mo -8.157 3.542 46.781", "Mo -1.354 5.988 40.016", "Mo -1.487 4.435 42.268", "Mo -1.617 2.876 44.526", "Mo -1.745 1.321 46.781", "Mo -8.539 -1.116 40.010", "Mo -8.667 -2.677 42.269", "Mo -8.798 -4.232 44.526", "Mo -10.465 2.209 46.781"], "doped": ["C -7.697 -2.661 7.500", "Si -9.236 -3.549 8.090", "C -9.237 -3.546 9.974", "Si -1.543 0.897 10.609", "C -1.543 0.900 12.500", "Si -9.237 -3.542 13.128", "C -9.238 -3.539 15.013", "Si -7.699 -2.650 15.647", "C -9.236 0.004 7.500", "Si -1.542 4.447 8.090", "C -1.542 4.450 9.974", "Si -3.081 3.562 10.609", "C -3.082 3.565 12.500", "Si -1.543 4.454 13.128", "C -1.544 4.457 15.013", "Si -9.238 0.015 15.647", "C -4.619 -2.661 7.500", "Si -6.158 -3.549 8.090", "C -6.159 -3.546 9.974", "Si -7.698 -4.434 10.609", "C -7.698 -4.431 12.500", "Si -6.160 -3.542 13.128", "C -6.160 -3.539 15.013", "Si -4.622 -2.650 15.647", "C -6.158 0.004 7.500", "Si -7.697 -0.884 8.090", "C -7.698 -0.881 9.974", "Si -9.237 -1.769 10.609", "C -9.237 -1.766 12.500", "Si -7.699 -0.877 13.128", "C -7.699 -0.874 15.013", "Si -6.160 0.015 15.647", "C -7.697 2.670 7.500", "Si -9.236 1.781 8.090", "C -9.237 1.785 9.974", "Si -1.543 6.227 10.609", "C -1.543 6.230 12.500", "Si -9.237 1.789 13.128", "C -9.238 1.792 15.013", "Si -7.699 2.681 15.647", "C -3.081 0.005 7.500", "Si -4.619 -0.884 8.090", "C -4.620 -0.881 9.974", "Si -6.159 -1.769 10.609", "C -6.160 -1.766 12.500", "Si -4.621 -0.877 13.128", "C -4.622 -0.874 15.013", "Si -3.083 0.015 15.647", "C -4.619 2.670 7.500", "Si -6.158 1.781 8.090", "C -6.159 1.784 9.974", "Si -7.698 0.897 10.609", "C -7.698 0.900 12.500", "Si -6.160 1.789 13.128", "C -6.160 1.792 15.013", "Si -4.622 2.681 15.647", "C -0.003 0.004 7.500", "Si -1.542 -0.884 8.090", "C -1.542 -0.881 9.974", "Si -3.081 -1.769 10.609", "C -3.082 -1.766 12.500", "Si -1.543 -0.877 13.128", "C -1.544 -0.874 15.013", "Si -0.005 0.015 15.647", "C -1.542 2.670 7.500", "Si -3.081 1.781 8.090", "C -3.081 1.784 9.974", "Si -4.620 0.897 10.609", "C -4.621 0.900 12.500", "Si -3.082 1.789 13.128", "C -3.083 1.792 15.013", "Si -1.544 2.681 15.647", "C -3.081 5.335 7.500", "Si -4.619 4.447 8.090", "C -4.620 4.450 9.974", "Si -6.159 3.562 10.609", "C -6.160 3.565 12.500", "Si -4.621 4.454 13.128", "C -4.622 4.457 15.013", "Si -3.083 5.346 15.647", "H -7.697 -2.661 6.400", "H -9.236 0.004 6.400", "H -4.619 -2.661 6.400", "H -6.158 0.004 6.400", "H -7.697 2.670 6.400", "H -3.080 0.004 6.400", "H -4.619 2.670 6.400", "H -0.003 0.004 6.400", "H -1.542 2.670 6.400", "H -3.080 5.335 6.400", "C -7.700 -2.647 17.539", "Si -9.239 -3.535 18.166", "C -9.240 -3.532 20.052", "Si -1.546 0.910 20.686", "C -9.239 0.018 17.538", "Si -1.545 4.461 18.166", "C -1.545 4.464 20.050", "Si -3.084 3.576 20.685", "C -4.622 -2.647 17.539", "Si -6.161 -3.535 18.166", "C -6.162 -3.532 20.051", "Si -7.701 -4.420 20.686", "C -6.161 0.018 17.538", "Si -7.700 -0.870 18.166", "C -7.701 -0.867 20.050", "Si -9.240 -1.754 20.686", "C -7.700 2.684 17.538", "Si -9.239 1.796 18.166", "C -9.240 1.799 20.050", "Si -1.546 6.241 20.685", "C -3.084 0.018 17.538", "Si -4.622 -0.870 18.166", "C -4.623 -0.867 20.051", "Si -6.162 -1.754 20.685", "C -4.622 2.684 17.538", "Si -6.161 1.796 18.166", "C -6.161 1.799 20.050", "Si -7.701 0.911 20.684", "C -0.006 0.018 17.538", "Si -1.545 -0.870 18.166", "C -1.546 -0.867 20.051", "Si -3.084 -1.755 20.686", "C -1.545 2.684 17.538", "Si -3.083 1.796 18.166", "C -3.084 1.799 20.050", "Si -4.622 0.911 20.684", "C -3.083 5.349 17.538", "Si -4.622 4.461 18.166", "C -4.623 4.464 20.051", "Si -6.161 3.576 20.685", "C -1.548 0.912 22.577", "Si -9.244 -3.528 23.203", "C -9.247 -3.525 25.085", "Si -7.715 -2.629 25.702", "C -7.716 -2.623 27.591", "Si -9.241 -3.531 28.261", "C -9.267 -3.525 30.132", "Si -1.582 0.917 30.816", "C -3.083 3.578 22.576", "Si -1.546 4.468 23.206", "C -1.547 4.470 25.089", "Si -9.249 0.026 25.733", "C -9.249 0.029 27.624", "Si -1.542 4.475 28.303", "C -1.528 4.479 30.245", "Si -3.081 3.556 30.819", "C -7.702 -4.417 22.578", "Si -7.701 4.467 23.201", "C -7.701 4.468 25.091", "Si -4.611 -2.628 25.705", "C -4.612 -2.625 27.598", "Si -6.168 -3.522 28.038", "S -6.177 -3.538 30.215", "Si -8.036 -4.606 31.039", "C -9.240 -1.751 22.577", "Si -7.702 -0.859 23.204", "C -7.702 -0.852 25.090", "Si -6.160 0.035 25.732", "C -6.160 0.045 27.630", "Si -7.700 -0.842 28.246", "C -7.706 -0.822 30.104", "Si -9.188 -1.749 30.842", "C -1.547 6.243 22.576", "Si -9.242 1.801 23.203", "C -9.244 1.802 25.089", "Si -7.699 2.676 25.708", "C -7.698 2.677 27.607", "Si -9.259 1.807 28.246", "C -9.264 1.797 30.101", "Si -1.573 6.297 30.874", "C -6.163 -1.751 22.577", "Si -4.624 -0.861 23.202", "C -4.625 -0.855 25.085", "Si -3.082 0.029 25.725", "C -3.084 0.029 27.605", "Si -4.617 -0.844 28.253", "C -4.599 -0.841 30.126", "Si -6.157 -1.444 30.960", "C -7.701 0.915 22.574", "Si -6.161 1.802 23.199", "C -6.160 1.803 25.082", "Si -4.629 2.692 25.731", "C -4.632 2.694 27.621", "Si -6.153 1.815 28.295", "C -6.147 1.805 30.229", "Si -7.760 0.939 30.829", "C -3.085 -1.752 22.577", "Si -3.085 7.131 23.207", "C -3.085 7.131 25.090", "Si -0.012 0.030 25.727", "C -0.015 0.031 27.611", "Si -1.554 -0.863 28.259", "C -1.563 -0.858 30.125", "Si -3.086 -1.751 30.839", "C -4.622 0.915 22.575", "Si -3.084 1.804 23.209", "C -3.084 1.809 25.096", "Si -1.546 2.701 25.738", "C -1.539 2.706 27.634", "Si -3.082 1.807 28.237", "C -3.081 1.818 30.088", "Si -4.552 0.932 30.826", "C -6.161 3.579 22.577", "Si -4.620 4.467 23.204", "C -4.618 4.469 25.090", "Si -3.078 5.356 25.738", "C -3.080 5.353 27.635", "Si -4.621 4.464 28.257", "C -4.588 4.481 30.123", "Si -5.852 3.485 31.085", "Mo -1.475 4.400 33.047", "Mo -1.614 2.863 35.507", "Mo -1.746 1.298 37.760", "Mo -3.794 3.060 33.267", "Mo -3.933 1.496 35.490", "Mo -4.045 -0.040 37.755", "Mo -1.741 1.270 33.343", "Mo -1.869 -0.277 35.512", "Mo -3.529 6.177 37.762", "Mo -10.465 2.196 33.264", "Mo -1.356 5.936 35.489", "Mo -1.489 4.407 37.752", "Mo -6.082 1.691 33.103", "Mo -6.225 0.201 35.515", "Mo -6.364 -1.368 37.766", "Mo -4.051 -0.065 33.258", "Mo -4.166 -1.606 35.555", "Mo -5.833 4.845 37.754", "Mo -3.540 6.195 33.289", "Mo -3.638 4.621 35.466", "Mo -3.796 3.067 37.752", "Mo -8.409 0.405 33.297", "Mo -8.561 -1.172 35.504", "Mo -8.666 -2.708 37.758", "Mo -6.361 -1.391 33.410", "Mo -6.487 -2.951 35.544", "Mo -8.146 3.511 37.764", "Mo -5.969 3.276 35.485", "Mo -6.103 1.740 37.752", "Mo -8.688 -2.688 33.297", "Mo -8.793 -4.272 35.552", "Mo -10.455 2.178 37.748", "Mo -8.158 3.538 33.303", "Mo -8.267 1.957 35.462", "Mo -8.410 0.403 37.759", "Mo -5.836 4.861 33.317", "Mo -1.869 -0.254 40.013", "Mo -3.539 6.200 42.273", "Mo -3.669 4.653 44.526", "Mo -3.797 3.098 46.781", "Mo -4.178 -1.583 40.021", "Mo -5.846 4.866 42.270", "Mo -5.977 3.320 44.526", "Mo -6.105 1.765 46.781", "Mo -3.664 4.632 40.009", "Mo -3.795 3.089 42.271", "Mo -3.925 1.543 44.526", "Mo -4.054 -0.012 46.781", "Mo -1.613 2.857 40.011", "Mo -1.744 1.314 42.273", "Mo -1.874 -0.234 44.526", "Mo -3.541 6.207 46.781", "Mo -6.486 -2.919 40.011", "Mo -8.155 3.533 42.272", "Mo -8.285 1.987 44.526", "Mo -8.414 0.433 46.781", "Mo -5.972 3.301 40.018", "Mo -6.105 1.758 42.269", "Mo -6.234 0.210 44.526", "Mo -6.362 -1.344 46.781", "Mo -3.923 1.527 40.012", "Mo -4.052 -0.022 42.270", "Mo -4.182 -1.566 44.526", "Mo -5.849 4.875 46.781", "Mo -8.796 -4.248 40.019", "Mo -10.463 2.200 42.271", "Mo -1.361 5.985 44.526", "Mo -1.489 4.431 46.781", "Mo -8.283 1.968 40.010", "Mo -8.411 0.423 42.270", "Mo -8.542 -1.122 44.526", "Mo -8.670 -2.677 46.781", "Mo -6.226 0.194 40.013", "Mo -6.361 -1.352 42.272", "Mo -6.490 -2.899 44.526", "Mo -8.157 3.542 46.781", "Mo -1.358 5.966 40.019", "Mo -1.489 4.424 42.269", "Mo -1.617 2.876 44.526", "Mo -1.745 1.321 46.781", "Mo -8.541 -1.137 40.014", "Mo -8.668 -2.687 42.269", "Mo -8.798 -4.232 44.526", "Mo -10.465 2.209 46.781"]}, "notes_on_the_results": {"warnings": ["The clean cell has a built-in field, so its band edges are followed to the boundary, and in r²SCAN its barriers change by 0.02 eV for each Å by which that is placed differently.", "In r²SCAN a site about halfway to the interior of 4H-SiC differs from the like site there by −0.95 eV, so that reference depends on its depth or its neighbours.", "In r²SCAN the segregation energy from 4H-SiC changes by +0.43 eV at the lower density, so the main value isn't a lone dopant's."]}, "run_times": ["r²SCAN relaxation in our DFT code, 20 runs (294 atoms): 379 to 1,459 s each on 16 vCPUs (AMD EPYC, Intel Xeon).", "search of the dopant's sites with the learned potential PET-MAD (294 atoms): 713 s on 16 vCPUs (AMD EPYC).", "r²SCAN single point in our DFT code, 13 runs (294 to 588 atoms): 395 to 1,102 s each on 32 vCPUs (AMD EPYC).", "HSE06 single point in our DFT code, 5 runs (294 atoms): 458 to 656 s each on 60 vCPUs (Intel Xeon).", "r²SCAN single point in our DFT code, 10 runs (294 atoms): 202 to 410 s each on 16 vCPUs (AMD EPYC).", "HSE06 single point in our DFT code, 5 runs (294 atoms): 381 to 497 s each on 32 vCPUs (AMD EPYC).", "r²SCAN relaxation in our DFT code, 4 runs (588 atoms): 310 to 1,492 s each on 60 vCPUs (Intel Xeon).", "run in our DFT code that needed a larger machine (588 atoms): 214 s on 32 vCPUs (AMD EPYC).", "r²SCAN single point in our DFT code (588 atoms): 215 s on 60 vCPUs (Intel Xeon).", "r²SCAN band edges of a bulk crystal in our DFT code, 2 runs (8 atoms): 7 s each on 16 vCPUs (AMD EPYC).", "HSE06 band edges of a bulk crystal in our DFT code (8 atoms): 13 s on 16 vCPUs (AMD EPYC)."]}